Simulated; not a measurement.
{"formula": "Na2Ta4O11", "space_group": "R-3c", "property": "relaxed structure and ground state", "method": {"name": "B3LYP", "program": "dft", "in_general": "The crystal is relaxed with density functional theory in a plane-wave PAW code, using B3LYP, a hybrid functional that was fitted to molecules, with a fifth of exact exchange, with spin. DFT starts from a learned potential's guess (PET-MAD or PET-OMat) where that lies near the starting structure, and from the starting structure too where the guess goes far. A few collinear magnetic orders are tried wherever a moment survives, and the relaxation keeps the starting symmetry unless such an order lowers it. All this is at 0 K, for perfectly ordered crystals, without zero-point energy, spin–orbit coupling, a Hubbard U or long-range dispersion forces. Here r²SCAN relaxes each crystal first and searches its magnetic orders. B3LYP then relaxes it again on a coarser k-mesh, and its energy is corrected to the usual mesh by the change that r²SCAN shows between the two. In HSE06, where we tested it, that leaves an error of about 2 meV per atom in an insulator, and up to 20 in a metal. Where both functionals give a crystal no moments and a gap of over 0.15 eV, and r²SCAN shows that the coarser mesh displaces its structure, that is corrected in the same way."}, "values": {"volume_Å3_per_atom": 12.29, "density_g_per_cm3": 7.52, "formation_energy_eV_per_atom": -3.018, "band_gap_eV": 5.27, "least_direct_gap_eV": 5.4, "magnetic_order": "none"}, "structure": {"cell": {"a": 6.265, "c": 36.885}, "sites": [["Na", "12c", 0, 0, 0.1638], ["Ta", "6b", 0, 0, 0], ["Ta", "18e", 0.3602, 0, 0.25], ["O", "12c", 0, 0, 0.0935], ["O", "18e", 0.7546, 0, 0.25], ["O", "36f", 0.0332, 0.2766, 0.5309]], "relaxed_in": "B3LYP", "starting_structure": "a measured one from the Crystallography Open Database", "before_relaxation": {"space_group": "R-3c", "cell": {"a": 6.198, "c": 36.56}, "sites": [["Na", "12c", 0, 0, 0.1676], ["Ta", "6b", 0, 0, 0], ["Ta", "18e", 0.3661, 0, 0.25], ["O", "12c", 0, 0, 0.0939], ["O", "18e", 0.75, 0, 0.25], ["O", "36f", 0.0327, 0.2723, 0.5309]]}}, "measured": ["Measured at 293 K: a = 6.198 Å and c = 36.560 Å (Revue de Chimie Minerale 22, 817, 1985; COD 1518102). The relaxed volume is 3.1% larger. In the measured cell, the relaxed fractional coordinates put every atom within 0.14 Å of its measured place."], "notes_on_the_results": {"notes": ["Relaxed Na₂Ta₄O₁₁: space group R-3c, 34 atoms in the primitive cell, 12.29 Å³ per atom, 7.52 g/cm³", "Neighbours: Na has 7 O (3 at 2.45, 1 at 2.59 and 3 at 2.79 Å). Ta1 has 6 O at 2.00 Å [TaO₆ octahedron]. Ta2 has 7 O (6 at 1.97 to 2.04 and 1 at 2.47 Å) [TaO₇ pentagonal bipyramid]. O1 has 3 Ta at 2.04 Å and 1 Na at 2.59 Å. O2 has 3 Ta (2 at 2.00 and 1 at 2.47 Å, the nearest two 156° apart). O3 has 2 Ta at 1.97 and 2.00 Å (136° apart) and 2 Na at 2.45 and 2.79 Å. The shortest Ta–Ta distance is 3.48 Å, Na–Ta 3.58 Å and Na–Na 3.62 Å.", "Formation energy: −3.018 eV per atom, from bcc Na (space group Im-3m), bcc Ta (space group Im-3m) and O₂ molecules.", "Magnetism: no moments.", "r²SCAN had relaxed the crystal to 12.02 Å³ per atom.", "Band gap (B3LYP): 5.27 eV, indirect, from Γ to the zone-boundary point k = (0, 0.5, 1). The least direct gap is 5.40 eV, at the zone-boundary point k = (0, 0.5, 1). On this structure r²SCAN's gap is 3.93 eV, and its least direct gap is 4.05 eV. Here k is in the reciprocal axes of the conventional cell."]}, "run_times": {"this_calculation": ["The learned potential PET-MAD, first guess at the structure, which DFT may not use (34 atoms): 15 s on 4 vCPUs (AMD EPYC).", "r²SCAN single point, 2 runs (34 atoms): 9 s (16 k-points) and 27 s (32 k-points, spin-polarised) on 4 vCPUs.", "r²SCAN single point, 2 runs (34 atoms, 100 k-points): 5 to 9 s each on 16 vCPUs (AMD EPYC).", "r²SCAN relaxation (34 atoms, 32 k-points, 5 steps): 10 s on 16 vCPUs (AMD EPYC).", "B3LYP relaxation (34 atoms, 16 k-points, 6 steps): 3.3 min on 16 vCPUs (Intel Xeon).", "r²SCAN single point with band energies, 2 runs (34 atoms, 32 k-points): 13 s (bands at 20 k-points) and 14 s (bands at 39 k-points) on 16 vCPUs (Intel Xeon).", "B3LYP single point (34 atoms, 16 k-points): 33 s on 16 vCPUs (Intel Xeon).", "Together these used 79 vCPU-minutes."]}}